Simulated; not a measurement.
{"formula": "Ba2NdMoO6", "space_group": "C2/m", "property": "band gap", "method": {"name": "HSE06, without phonons or spin–orbit coupling", "program": "our DFT code", "known_error": "In our one test on a magnet of a 4d or 5d metal HSE06's gap was about 2 eV wider than the measured one, and in 44 magnetic insulators of 3d metals it missed by 0.7 eV on average."}, "notes": ["Whether the gap is direct is judged in the zone of the magnetic cell, which is twice as large as the crystal's primitive cell and folds its bands.", "Real 4f levels can lie within the gap, and absorb light below it.", "An atomic sphere holds only a third to three quarters of a 4d or 5d ion's spin.", "The remaining notes are on the crystal's structure and ground state.", "A measured crystal that otherwise matches it is reported with a distortion to a lower symmetry, which the calculated one lacks.", "Nd is calculated as trivalent, with its 4f electrons held in the core, so their moment and levels are left out. Its PAW file is pslibrary's, regenerated with an added f projector that was set by agreement with VASP.", "The gap in r²SCAN+U may be too narrow, but a U on Mo or W can also open a gap in a crystal that is really a metal.", "r²SCAN+U can choose the wrong magnetic order, or give one to a crystal that really has none.", "A U can give moments to a compound with one d electron that really has none, as it does the metal SrVO₃, and VO₂, whose ions really pair.", "With a U, an order of the d orbitals can distort a crystal far more than it really does."], "caution": "Some of these results are doubtful; see the notes after them.", "structure": {"cell": {"a": 10.367, "b": 6.083, "c": 6.123, "beta": 125.72}, "sites": [["Ba", "4i", 0.248, 0, 0.7407], ["Nd", "2a", 0, 0, 0], ["Mo", "2d", 0, 0.5, 0.5], ["O", "4i", 0.2771, 0, 0.217], ["O", "8j", 0.0331, 0.266, 0.3028]], "relaxed_in": "r²SCAN+U (U = 2.7 eV on Mo)", "starting_structure": "a calculated one from the Materials Project"}, "values": {"band_gap_eV": 1.26, "gap_type": "indirect", "least_direct_gap_eV": 1.32, "sizes_of_the_largest_moments_within_atomic_spheres_μB": {"Mo": 0.5}}, "ground_state": {"method": "r²SCAN+U", "program": "our DFT code", "energy_above_hull_meV_per_atom": 4, "band_gap_eV": 0.94, "magnetic_order_without_4f_moments": "antiferromagnetic"}, "notes_on_the_results": {"notes": ["HSE06 can hold up moments and open a false gap in a compound of a 4d or 5d metal that is really a metal, as many ruthenates and molybdates are.", "The remaining notes are on the crystal's structure and ground state.", "The crystal's relaxation began in space group Fm-3m with 10 atoms in the primitive cell, and didn't keep that symmetry."]}, "run_times": {"this_property": ["Our DFT code, HSE06 single point with band energies, 2 runs (20 atoms, 24 k-points, bands at 6 k-points, spin-polarised): 8.8 to 9.4 min each on 16 vCPUs (AMD EPYC).", "Our DFT code, PBEsol+U single point, 2 runs (20 atoms, 8 k-points, spin-polarised): 12 to 16 s each on 4 vCPUs (AMD EPYC).", "Our DFT code, PBEsol+U search for the lowest filling of the orbitals (20 atoms, 8 k-points, spin-polarised, light settings): 59 s on 4 vCPUs (AMD EPYC).", "Together these used 4.9 vCPU-hours."]}}